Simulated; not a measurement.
{"formula": "K2YCrSe4", "space_group": "P2/m", "property": "magnetic ground state among collinear orders", "method": {"name": "r²SCAN+rVV10", "program": "dft", "known_error": "On insulators without a U in our tests, it told rightly whether a magnet has a net moment or is an antiferromagnet in 124 of 135, missed measured ordered moments by 0.4 μB on average, and gave an order to 9 of 22 that really have none. Its competing phases and elements may have used any of our builds. Put on one zero, their energies agreed within 0.13 meV per atom in nine of ten, but about one magnetic run in fifty ended in another state."}, "notes": ["The moments are spins alone, and a site's is that within a sphere whose radius is about 0.4 of its atom's shortest bond.", "A label such as Se1 counts that element's sites, in the structure's order.", "Without a U, the gap in r²SCAN+rVV10 of a compound with moments on an open d shell can be several times too narrow."], "caution": "Some of these results are doubtful; see the notes after them.", "structure": {"cell": {"a": 6.91, "b": 4.006, "c": 7.867, "beta": 107.27}, "sites": [["K", "1a", 0, 0, 0], ["K", "1e", 0.5, 0.5, 0], ["Y", "1f", 0, 0.5, 0.5], ["Cr", "1g", 0.5, 0, 0.5], ["Se", "2m", 0.256, 0, 0.7021], ["Se", "2n", 0.2922, 0.5, 0.3107]], "relaxed_in": "r²SCAN+rVV10", "starting_structure": "a calculated one from the Alexandria database"}, "values": {"magnetic_order": "antiferromagnetic", "kind_of_order_is_decided_in_this_method": true, "net_moment_μB_per_formula_unit": 0.0, "site_moments_μB": {"Cr": [3.04, -3.04], "Se1": [0.03, -0.03], "Se2": [0.08, -0.08]}, "list_of_orders": [{"order": "the ground state's order (spins opposed in none of the Cr–Cr pairs at 4.01 Å, all at 6.91 Å and all at 7.87 Å)", "energy_meV_per_magnetic_atom": -3.7}, {"order": "spins opposed in none of the Cr–Cr pairs at 4.01 Å, all at 6.91 Å and none at 7.87 Å", "energy_meV_per_magnetic_atom": -3.2}, {"order": "spins opposed in none of the Cr–Cr pairs at 4.01 Å, none at 6.91 Å and all at 7.87 Å", "energy_meV_per_magnetic_atom": -0.3}, {"order": "parallel spins", "energy_meV_per_magnetic_atom": 0}, {"order": "spins opposed in all of the Cr–Cr pairs at 4.01 Å, none at 6.91 Å and none at 7.87 Å", "energy_meV_per_magnetic_atom": 26}]}, "ground_state": {"method": "r²SCAN+rVV10", "program": "dft", "energy_above_hull_meV_per_atom": 60}, "notes_on_the_results": {"notes": ["By their coarse meshes of k-points, the list's energies can be several meV off.", "Spins are parallel out to 4.01 Å, and opposed in all of the Cr–Cr pairs at 6.91 Å and in all at 7.87 Å. The spins form alternating (1 0 −1) layers, 5.9 Å apart.", "This is the lowest state found from eight collinear starts. The list's distances and energies, per Cr, are from rougher runs with fewer k-points, on the structure relaxed from parallel spins. With the full k-points, and relaxed only where that promised a gain, this state lies 3.3 meV per Cr below parallel spins. Relaxing this order promised next to no gain, so its structure is the one to which the parallel start relaxed. The list leaves out further states, from +27 up."]}}